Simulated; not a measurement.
{"formula": "Ba3Mg7Au4", "space_group": "C2/m", "property": "Bader charges", "method": {"name": "r²SCAN, with Bader's analysis of the density", "program": "our DFT code", "known_error": "In our tests on over 100 crystals, our DFT code's and VASP's mean charges of an element differed by 0.01 e in the median, and by about 0.3 e at most, in perchlorates, where our DFT code's match a calculation with all the electrons."}, "notes": ["Sites are numbered by element in the order of the structure's list, and are given only where an element's atoms differ by 0.05 e or more.", "A Bader charge is not an oxidation state: in a salt it's usually smaller, and in an alloy it also counts how the atoms share the space.", "Our own script averages the atoms' charges, and gives any maximum of the density on a bond between two like atoms of a non-metal or metalloid to those atoms.", "Electrons between the atoms, as in an electride, count as an atom's unless the density has a maximum there.", "The values leave out spin–orbit coupling."], "values": {"mean_charges_e": {"Ba": 1.13, "Mg": 1.06, "Au": -2.71}, "charges_of_unlike_sites_e": {"Ba1": 1.26, "Ba2": 1.07, "Mg1": 0.59, "Mg2": 1.04, "Mg3": 1.3, "Mg4": 1.09, "Au1": -2.78, "Au2": -2.64}, "mean_basin_volumes_Å3": {"Ba": 28.4, "Mg": 13.1, "Au": 47.7}}, "structure": {"cell": {"a": 17.618, "b": 4.632, "c": 10.868, "beta": 124.02}, "sites": [["Ba", "2a", 0, 0, 0], ["Ba", "4i", 0.3043, 0, 0.2919], ["Mg", "2c", 0, 0, 0.5], ["Mg", "4i", 0.1647, 0, 0.4286], ["Mg", "4i", 0.3216, 0, 0.9881], ["Mg", "4i", 0.491, 0, 0.7013], ["Au", "4i", 0.1141, 0, 0.8295], ["Au", "4i", 0.3396, 0, 0.7205]], "relaxed_in": "r²SCAN", "starting_structure": "a calculated one from the Alexandria database"}, "ground_state": {"method": "r²SCAN", "program": "our DFT code", "energy_above_hull_meV_per_atom": 52, "magnetic_order": "none"}, "run_times": {"this_property": ["Our DFT code, r²SCAN single point with Bader charges (14 atoms, 288 k-points): 27 s on 16 vCPUs (Intel Xeon)."]}}